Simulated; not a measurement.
{"material": "amorphous As₄₅S₃₄Se₂₁", "family": "selector and phase-change alloys", "design": {"base": "As", "second": "Se", "second_percent": 21, "third": "S", "third_percent": 34, "fourth": null, "fourth_percent": 0}, "nominal_atomic_percent": {"As": 45.0, "S": 34.0, "Se": 21.0}, "method": "One cell of this glass, which learned potentials quenched from the melt and DFT then relaxed. One cell's values scatter about the glass's. The melts were cooled under a load, which was chosen to bring six trial glasses near their measured densities. So fast a quench leaves more disorder than a real glass has, and the composition may really crystallise or unmix. VASP then calculated the cells in r²SCAN+rVV10 at one k-point, without spin. A learned potential proposes how the ions follow a strain or a field, and directions in which it slides are pinned. That can leave one cell's modulus a fifth too high. The moduli are Voigt's averages, an upper bound. Neighbours are counted within 0.4 Å of the sum of their covalent radii but not across four-membered rings, and their means are over the atoms. The mean bond length averages each kind of bond's median. The formation energy is from the elements' crystals and molecules, with no correction. The electrons' responses are plain r²SCAN's. The spectrum is of independent electrons on a finer mesh, with the empty bands raised by HSE06's shift. Tauc's line is fitted where α is 100,000 to 400,000 per cm. The index is at 1550 nm, from that spectrum alone. The index leaves out the defects' absorption, below the Tauc gap or under 0.25 eV in r²SCAN. A nearly gapless cell's index can be a fifth from the others'.", "check_against_measurements": {"summary": "Against measurements on chalcogenide films and glasses, this method's mean error, and its root-mean-square error in a change, were: density 3% low and 4% (32 cases, and 1 with no value); Young's modulus 14% low and 20% (32 cases); index 7% high and 11% (18 cases); dielectric constant κ 4% high and 24% (8 cases, and 2 with no value); Tauc gap 22% low and 29% (27 cases). Over amorphous materials of all sorts, they were 1% high and 2% for 50 bond lengths, and 1% high and 13% for 53 coordination numbers. Between like materials the Tauc gap did no better than predicting no change. There were too few cases to judge dielectric constant κ. No formation energy or thermal conductivity was compared.", "properties": {"density": {"bar": "met", "least_change_taken_as_resolved": "10%"}, "Young's modulus": {"bar": "missed, with an error in a change of 20%, against a bar of 13% and 44% for predicting no change", "least_change_taken_as_resolved": "22%"}, "refractive index": {"bar": "missed, with an error in a change of 11%, against a bar of 3.5% and 22% for predicting no change", "least_change_taken_as_resolved": "13%"}, "mean bond length": {"bar": "missed, with an error in a change of 2.7% among films, against a bar of 2% and 22% for predicting no change", "least_change_taken_as_resolved": "4%"}, "mean coordination number": {"bar": "missed, with an error in a change of 13% (15% among films), against a bar of 10% and 69% for predicting no change", "least_change_taken_as_resolved": "17%"}}, "failed": {"Tauc gap, between like materials": "an error in a change of 29%, against a bar of 9% and 24% for predicting no change"}}, "atoms_in_the_cell": {"As": 44, "S": 33, "Se": 21}, "density_g_per_cm3": 3.524, "youngs_modulus_gpa": 14.109, "mean_coordination": 2.449, "mean_bond_length_angstrom": 2.348, "formation_energy_ev_per_atom": -0.051, "static_dielectric_constant": 8.067, "refractive_index": 2.529, "tauc_gap_ev": 1.823, "bulk_modulus_gpa": 11.212, "shear_modulus_gpa": 5.467, "electronic_dielectric_constant": 6.153, "hse06_gap_between_levels_at_gamma_ev": 1.947, "failures": [], "structure_from_the_learned_potential": {"cubic_cell_side_angstrom": 14.089, "positions_angstrom": {"As": [[11.747, 10.343, 7.554], [0.922, 9.602, 6.161], [12.384, 10.043, 12.295], [6.124, 4.917, 9.914], [11.861, 13.989, 4.68], [3.442, 10.897, 2.116], [4.458, 0.002, 3.632], [1.052, 4.914, 7.57], [7.859, 6.735, 3.74], [12.384, 4.716, 5.436], [0.682, 6.412, 12.789], [9.677, 5.772, 6.84], [3.244, 5.59, 3.218], [5.67, 8.433, 9.676], [8.046, 10.278, 3.092], [3.963, 14.062, 10.892], [0.829, 11.836, 5.04], [10.101, 9.343, 0.515], [8.91, 9.721, 9.3], [5.049, 7.739, 1.251], [7.626, 9.598, 5.471], [13.006, 4.419, 10.308], [9.502, 3.833, 3.702], [1.768, 0.428, 7.151], [0.99, 3.928, 13.136], [3.745, 2.869, 8.597], [7.282, 13.029, 5.098], [7.344, 9.832, 12.485], [12.612, 0.76, 1.578], [4.791, 11.917, 8.449], [10.303, 3.518, 5.977], [3.82, 5.323, 12.87], [9.9, 11.864, 0.372], [7.667, 13.95, 8.543], [2.255, 2.092, 4.044], [1.164, 9.497, 13.762], [10.534, 3.607, 0.43], [0.943, 8.25, 3.064], [0.667, 13.601, 9.367], [7.691, 3.544, 12.83], [11.347, 13.924, 8.416], [10.176, 1.215, 1.122], [2.511, 3.533, 2.036], [5.249, 1.218, 0.097]], "S": [[6.315, 7.81, 5.014], [2.883, 9.36, 3.705], [2.53, 12.55, 6.367], [4.569, 2.216, 4.09], [3.062, 4.157, 6.823], [2.609, 6.751, 11.617], [9.179, 9.02, 11.454], [11.899, 6.105, 7.177], [8.413, 4.314, 0.776], [13.07, 9.081, 0.164], [10.795, 8.609, 8.694], [13.85, 9.687, 8.054], [12.983, 0.955, 9.49], [3.956, 0.848, 7.63], [9.77, 7.044, 4.954], [5.985, 3.243, 8.398], [2.391, 0.233, 2.7], [1.353, 6.324, 4.216], [13.18, 3.203, 12.217], [3.339, 11.999, 10.172], [13.502, 8.902, 4.608], [2.983, 6.778, 1.309], [4.409, 9.714, 0.368], [1.075, 4.025, 9.662], [13.209, 6.494, 11.186], [8.885, 12.305, 3.684], [7.596, 7.994, 8.582], [13.271, 12.903, 6.179], [10.075, 9.336, 2.769], [7.949, 8.735, 0.263], [5.973, 11.197, 5.231], [4.702, 3.869, 11.378], [7.27, 1.328, 13.12]], "Se": [[6.714, 12.189, 9.943], [13.782, 3.176, 6.603], [12.361, 12.721, 2.702], [4.624, 6.456, 8.812], [8.842, 12.645, 6.901], [4.33, 13.337, 13.152], [5.804, 6.648, 13.282], [1.371, 11.456, 1.078], [0.56, 10.549, 11.67], [11.488, 11.764, 9.489], [10.004, 3.17, 12.209], [7.983, 12.075, 13.063], [7.265, 4.498, 4.398], [6.02, 13.801, 1.827], [11.819, 12.285, 13.06], [0.269, 4.108, 1.356], [9.532, 0.623, 9.856], [1.702, 0.793, 11.102], [9.162, 1.496, 3.278], [4.404, 9.586, 7.983], [13.078, 1.821, 3.71]]}}, "structure_relaxed_by_dft": {"cubic_cell_side_angstrom": 14.15, "positions_angstrom": {"As": [[11.802, 10.258, 7.601], [0.895, 9.565, 6.087], [12.403, 10.252, 12.527], [6.072, 4.982, 9.832], [11.945, 14.041, 4.712], [3.625, 10.864, 2.165], [4.543, 0.085, 3.727], [0.937, 4.931, 7.534], [7.903, 6.76, 3.642], [12.435, 4.661, 5.46], [0.68, 6.537, 12.922], [9.661, 5.814, 6.747], [3.31, 5.529, 3.22], [5.601, 8.534, 9.657], [8.062, 10.379, 3.096], [4.043, 0.074, 10.954], [0.829, 11.864, 5.068], [10.122, 9.504, 0.498], [8.958, 9.774, 9.355], [5.1, 7.691, 1.251], [7.721, 9.591, 5.447], [13.135, 4.537, 10.359], [9.56, 3.86, 3.598], [1.698, 0.352, 7.189], [1.008, 4.049, 13.256], [3.667, 2.934, 8.518], [7.33, 13.011, 5.287], [7.358, 9.807, 12.516], [12.785, 0.73, 1.545], [4.761, 11.978, 8.538], [10.3, 3.526, 5.895], [3.871, 5.346, 12.902], [9.794, 12.018, 0.399], [7.744, 13.789, 8.68], [2.18, 2.136, 4.177], [1.161, 9.615, 13.947], [10.648, 3.661, 0.337], [1.047, 8.228, 2.994], [0.733, 13.678, 9.492], [7.847, 3.525, 12.759], [11.42, 13.826, 8.619], [10.345, 1.254, 1.028], [2.475, 3.443, 2.091], [5.366, 1.354, 0.058]], "S": [[6.354, 7.852, 4.92], [2.965, 9.328, 3.711], [2.522, 12.521, 6.46], [4.503, 2.294, 4.229], [2.961, 4.261, 6.756], [2.645, 6.863, 11.77], [9.17, 8.955, 11.461], [11.876, 6.147, 7.122], [8.496, 4.323, 0.643], [13.119, 9.333, 0.342], [10.755, 8.539, 8.688], [13.874, 9.455, 7.977], [13.005, 0.866, 9.694], [3.879, 0.876, 7.628], [9.821, 7.067, 4.838], [5.903, 3.294, 8.333], [2.381, 0.17, 2.998], [1.419, 6.34, 4.196], [13.303, 3.29, 12.236], [3.321, 12.181, 10.28], [13.596, 8.912, 4.463], [3.044, 6.713, 1.299], [4.448, 9.671, 0.363], [1.146, 4.23, 9.693], [13.269, 6.594, 11.331], [8.88, 12.405, 3.748], [7.507, 8.223, 8.486], [13.311, 12.883, 6.205], [10.084, 9.41, 2.746], [8.001, 8.776, 0.252], [6.033, 11.167, 5.382], [4.694, 3.934, 11.331], [7.381, 1.309, 13.143]], "Se": [[6.7, 12.005, 10.025], [13.662, 3.119, 6.836], [12.343, 12.784, 2.704], [4.602, 6.535, 8.739], [8.952, 12.551, 7.016], [4.292, 13.575, 13.254], [5.877, 6.613, 13.334], [1.59, 11.576, 1.126], [0.521, 10.664, 11.856], [11.73, 11.63, 9.601], [10.162, 3.114, 12.177], [7.949, 12.091, 13.057], [7.321, 4.508, 4.304], [6.036, 14.019, 1.854], [11.786, 12.509, 13.249], [0.246, 4.098, 1.393], [9.572, 0.366, 10.06], [1.813, 1.04, 11.007], [9.304, 1.511, 3.181], [4.17, 9.691, 8.104], [13.176, 1.783, 3.71]]}}, "run_times": ["melt and quench on a learned NEP in LAMMPS, and an anneal on PET-MAD-S 1.6, 6 runs (98 to 102 atoms): 1,159 to 1,273 s each on 4 vCPUs (AMD EPYC).", "r²SCAN+rVV10 relaxation in VASP, 6 runs (98 to 102 atoms): 500 to 2,046 s each on 16 vCPUs (AMD EPYC).", "r²SCAN response to a field in VASP, 4 runs (98 to 102 atoms): 1,562 to 3,078 s each on 16 vCPUs (AMD EPYC).", "r²SCAN+rVV10 force constants in VASP, 4 runs (98 to 102 atoms): 478 to 839 s each on 16 vCPUs (AMD EPYC, Intel Xeon).", "r²SCAN+rVV10 elastic constants in VASP, 6 runs (98 to 102 atoms): 805 to 995 s each on 16 vCPUs (AMD EPYC).", "HSE06 levels in VASP, 4 runs (98 to 102 atoms): 187 to 230 s each on 16 vCPUs (AMD EPYC).", "r²SCAN optical spectrum in VASP, 4 runs (98 to 102 atoms): 520 to 703 s each on 16 vCPUs (AMD EPYC)."]}